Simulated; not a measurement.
{"formula": "Ag7VF12", "space_group": "R-3", "property": "magnetic ground state among collinear orders", "method": {"name": "r²SCAN", "program": "dft", "known_error": "On insulators without a U in our tests, it told rightly whether a magnet has a net moment or is an antiferromagnet in 124 of 135, missed measured ordered moments by 0.4 μB on average, and gave an order to 9 of 22 that really have none. Its competing phases and elements may have used any of our builds. Put on one zero, their energies agreed within 0.13 meV per atom in nine of ten, but about one magnetic run in fifty ended in another state."}, "notes": ["The moments are spins alone, and a site's is that within a sphere whose radius is about 0.4 of its atom's shortest bond.", "A label such as Ag2 counts that element's sites, in the structure's order."], "caution": "Some of these results are doubtful; see the notes after them.", "structure": {"cell": {"a": 10.376, "c": 9.678}, "sites": [["Ag", "3a", 0, 0, 0], ["Ag", "18f", 0.0684, 0.4419, 0.8198], ["V", "3b", 0, 0, 0.5], ["F", "18f", -0.0506, 0.8368, 0.6052], ["F", "18f", 0.1261, 0.6774, 0.7755]], "relaxed_in": "r²SCAN", "starting_structure": "a calculated one from the Alexandria database"}, "values": {"magnetic_order": "ferrimagnetic", "kind_of_order_is_decided_in_this_method": false, "net_moment_μB_per_formula_unit": 0.0, "site_moments_μB": {"Ag2": -0.04, "V": 0.29}, "list_of_orders": [{"order": "parallel spins on V", "energy_meV_per_magnetic_atom": 0}, {"order": "spins opposed in 1/3 of the V–V pairs at 6.81 Å", "energy_meV_per_magnetic_atom": 0.4}, {"order": "spins opposed in all of the V–V pairs at 6.81 Å", "energy_meV_per_magnetic_atom": 1.0}]}, "ground_state": {"method": "r²SCAN", "program": "dft", "energy_above_hull_meV_per_atom": 31}, "notes_on_the_results": {"notes": ["By their coarse meshes of k-points, the list's energies can be several meV off.", "The crystal's relaxation moved far from the starting structure.", "The magnetic order is undecided, since the lowest states are too close to rank with confidence. The values are for one of them. The sites' moments are cancelled by an opposed spin that is spread over the other atoms and between them.", "This is the lowest state found from 26 collinear starts. The list's distances and energies, per V, are from rougher runs with fewer k-points, on one structure close to the final one. With the two compared states relaxed and with the full k-points, the best other state whose large spins aren't parallel lies 0.7 meV per V higher. In the rougher runs, an opposed order at +1.0 meV per V has a gap in r²SCAN that is 0.07 eV wider than parallel spins'.", "In r²SCAN, a gap as narrow as this crystal's is often half the real one, or less."]}}